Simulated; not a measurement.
{"formula": "Am2Ru2O7", "space_group": "Fd-3m", "property": "band gap", "method": {"name": "HSE06, without phonons or spin–orbit coupling", "program": "our DFT code", "known_error": "We have no test on such magnets, and in our tests on four magnetic dioxides of actinides HSE06 missed the measured gap by 0.3 eV on average."}, "notes": ["With americium this gap may depend on the code: in our one test, of its diiodide, VASP's was 0.4 eV narrower than our DFT code's.", "HSE06 with spin–orbit coupling isn't set up here for magnets.", "Spin–orbit coupling, which is left out, splits a partly filled f shell, and may change this gap markedly.", "The remaining notes are on the crystal's structure and ground state.", "Nearly all the compounds of Am from which the hull is built are copies of like elements' compounds, so a missing competing phase is likelier than usual.", "A partly filled 5f shell has several states in r²SCAN, and a calculation can end in one that is up to 0.1 eV per atom above the lowest, with another gap and another ranking of the magnetic orders. In our tests against measurement, r²SCAN bound trivalent americium too weakly, by about 0.8 eV for each Am atom, and tetravalent by 0.4. So it can make americium divalent where it really isn't.", "The ground state's moments on americium are the spins alone, without the orbital moments that spin–orbit coupling brings. In trivalent americium, the usual kind, the orbital moment cancels the spin, so americium may really have no moment.", "r²SCAN puts the filled 5f levels of americium too high and the empty ones too low, which can close a gap, and then makes its magnetic order unreliable.", "Without a U, r²SCAN can turn an insulating oxide or halide with moments into a metal.", "The magnetic orders were compared without spin–orbit coupling, which is strong on Ru, and can change which is lowest.", "r²SCAN can give a metal moments that are too large, or that the real one lacks, and can choose the wrong order."], "caution": "Some of these results are doubtful; see the notes after them.", "structure": {"origin_choice": 2, "cell": {"a": 10.296}, "sites": [["Am", "16c", 0, 0, 0], ["Ru", "16d", 0.5, 0.5, 0.5], ["O", "8a", 0.125, 0.125, 0.125], ["O", "48f", 0.4154, 0.125, 0.125]], "relaxed_in": "r²SCAN", "starting_structure": "a guess, made by putting other elements into another crystal's structure, with its cell estimated from like compounds, by learned potentials and a fit to DFT's volumes"}, "values": {"band_gap_eV": 0.49, "gap_type": "direct", "valence_top_at": "Γ", "conduction_bottom_at": "Γ", "least_direct_gap_eV": 0.49, "band_gap_with_spin_orbit_eV": null}, "ground_state": {"method": "r²SCAN", "program": "our DFT code", "energy_above_hull_meV_per_atom": 2, "band_gap_eV": 0.0, "band_gap_with_spin_orbit_eV": 0.0, "magnetic_order": "ferrimagnetic"}, "notes_on_the_results": {"notes": ["Both edges belong to the majority spin.", "HSE06 can hold up moments and open a false gap in a compound of a 4d or 5d metal that is really a metal, as many ruthenates and molybdates are.", "The remaining notes are on the crystal's structure and ground state.", "In its magnetic order, a distortion strains the crystal by up to 0.2% and shifts atoms by up to 0.02 Å, which is averaged out in the structure that is given.", "Spin–orbit coupling takes the ground state's density of states at the Fermi level from 0.19 to 0.32 per eV per atom."]}, "run_times": {"this_property": ["Our DFT code, HSE06 single point with band energies, 2 runs (22 atoms, 4×4×4 k-mesh, spin-polarised): 4.5 min (bands at 3 k-points) and 12 min (bands at 7 k-points) on 16 vCPUs.", "Our DFT code, HSE06 single point with band energies (22 atoms, 4×4×4 k-mesh, bands at 7 k-points, spin-polarised): 3.2 min on 32 vCPUs (AMD EPYC).", "Our DFT code, PBEsol+U single point, 2 runs (22 atoms, 2×2×2 k-mesh, spin-polarised): 7 to 9 s each on 4 vCPUs (AMD EPYC).", "Our DFT code, PBEsol+U search for the lowest filling of the orbitals (22 atoms, 2×2×2 k-mesh, spin-polarised, light settings): 2.1 min on 4 vCPUs (AMD EPYC).", "Together these used 6.3 vCPU-hours."]}}